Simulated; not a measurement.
{"material": "C2/m CoGe(001) on Fm-3m ErSb(100)", "family": "joints between two conductors", "design": {"substrate": "ErSb", "film": "CoGe", "fit": 1}, "method": "One abrupt interface between two stoichiometric slabs in vacuum, at 0 K, with the film strained to the substrate. Indices are on the axes of each space group's standard setting. Each crystal was relaxed beforehand in r²SCAN+rVV10 in VASP. The learned potential PET-MAD ranked its faces and endings, and with D3 chose the arrangement, and but for magnetic metals and some other magnets set the film's thinning and inner displacements and each slab's far face, which DFT holds as they are. r²SCAN+rVV10 in our DFT code (PAW, 480 eV, dipole correction) relaxed up to 6 Å on each side of the interface, and the same atoms of each slab alone, for up to three pairs of endings. The values are those of the pair with the highest work of separation less the cost of its two cuts, which is the potential's less what the bare slabs gain in DFT.", "check_against_measurements": {"summary": "The works were compared with published values for 30 pairs. The 6 pairs of solid elements, whose values rest on estimated surface energies, were 0.27 J/m² off (root mean square), but the 24 of a metal on a carbide, nitride or boride, mostly measured as liquid drops and then raised by 28% (the median by which the solid metals' calculated surface energies exceed their liquids' measured surface tensions), were 1.3 J/m² too high on average, and their differences hardly beat predicting none (1.15 against 1.26 J/m²). The work functions of 41 faces, nearly all of elements, were 0.31 eV off, and 0.11 eV too low on average. Works between other compounds, and the distance, are unchecked. About a fifth of the library was added after this comparison: most of its magnets, ordered alloys and semimetals, every crystal of over 24 atoms, and those with Pr, Nd or a noble gas.", "properties": {"work of separation": {"bar": "missed, with an error in a change of 1.18 J/m², against a bar of 0.45 and 1.44 for predicting no change", "least_change_taken_as_resolved": "1.45 J/m²"}, "contact potential": {"bar": "missed, with an error in a change of 0.41 eV, against a bar of 0.30 and 0.82 for predicting no change", "least_change_taken_as_resolved": "0.45 eV"}}}, "known_limit": "Where our DFT code holds a lanthanide's 4f shell in the core, it uses pslibrary's PAW files with an added f projector. That projector was set by agreement with VASP, so a repeat in VASP isn't wholly independent.", "warnings": ["The 4f electrons of Er are held in the core, as for a trivalent atom, by pslibrary's PAW files with an added f projector that was set by agreement with VASP.", "Nothing tests how far the two crystals would react in time, or whether this interface could be grown. Other faces, endings or oxygen contents can give very different values."], "caution": "Some of these results are doubtful; see the notes after them.", "substrate": {"formula": "ErSb", "space_group": "Fm-3m", "lattice_lengths_A": [6.12, 6.12, 6.12], "face": "(100)", "cells_in_the_ending": 1, "outer_planes_before_relaxing": "ErSb, ErSb at 3.1 Å", "on_the_relaxed_bare_face": "each element's outermost atom lies at a depth of 0.0 Å for Sb and 0.3 Å for Er", "bare_work_function_eV": 4.12}, "film": {"formula": "CoGe", "space_group": "C2/m", "lattice_lengths_A": [11.555, 3.704, 4.861], "face": "(001)", "cells_in_the_ending": 1, "outer_planes_before_relaxing": "Co, Ge at 0.9 Å, CoGe at 1.5 Å, Co at 2.4 Å", "on_the_relaxed_bare_face": "each element's outermost atom lies at a depth of 0.0 Å for Co and 0.8 Å for Ge", "note": "The lattice lengths are the unstrained crystal's, and the bare levels the strained film's.", "bare_work_function_eV": 4.22}, "fit": "5 cells of CoGe(001) on 6 of ErSb(100), with [1-10] along [001], in 112.3 Å² and 168 atoms; the film is strained by +4.5% and +0.5% in the plane and −1.4% along its normal", "values": {"work_of_separation_J_per_m2": 2.02, "shortest_distance_across_A": 2.39, "contact_potential_eV": 0.11}, "standard_errors": {}, "definitions": {"work_of_separation_J_per_m2": "The energy to part the interface into two relaxed slabs, with the film still strained.", "shortest_distance_across_A": "The shortest distance between an atom of the substrate and one of the film.", "contact_potential_eV": "The film's work function less the substrate's, on the bare faces that join."}, "search": ["the learned potential PET-MAD, with D3's dispersion, relaxed 30 placings of 3 pairs of endings, and has a work of separation of 2.03 J/m² for this one", "ErSb ends, before relaxing and in one cell of its face, in ErSb, ErSb at 3.1 Å", "CoGe ends, before relaxing and in one cell of its face, in Co, Ge at 0.9 Å, CoGe at 1.5 Å, Co at 2.4 Å", "the potential has no spin, and was given Y in place of Er"], "other_endings": ["in the same DFT with CoGe ending in CoGe, Ge at 0.7 Å, Co at 1.6 Å, Ge at 2.4 Å, which ranks 0.73 J/m² behind: contact potential +0.24 eV and work of separation 1.48 J/m², with a bare work function of 4.35 eV for CoGe and Co–Er nearest across (its joined cell's furthest atom, of Er, moved 0.43 Å)", "in the same DFT with CoGe ending in Ge, CoGe at 0.6 Å, Co at 1.5 Å, CoGe at 2.5 Å, which ranks 0.91 J/m² behind: contact potential +0.67 eV and work of separation 1.11 J/m², with a bare work function of 4.79 eV for CoGe and Ge–Sb nearest across (its joined cell's furthest atom, of Er, moved 0.78 Å)"], "bonding": "shortest distance across 2.39 Å (Co–Sb, the film's atom first); contacts within 1.17 times their covalent radii and 0.7 Å of both atoms' shortest: Co–Sb 8.9 per nm² at 2.39–2.80 Å, Co–Er 9.8 per nm² at 2.61–3.31 Å, Ge–Sb 1.8 per nm² at 2.80–2.96 Å, Ge–Er 8.0 per nm² at 2.88–3.42 Å", "structure": {"cell_A": [[4.327, 4.327, 0.0], [-12.982, 12.982, 0.0], [0.0, 0.0, 38.4]], "symbols": "Er Sb Er Sb Er Sb Er Sb Er Sb Er Sb Er Sb Er Sb Er Sb Er Sb Er Sb Er Sb Er Sb Er Sb Er Sb Er Sb Er Sb Er Sb Er Sb Er Sb Er Sb Er Sb Er Sb Er Sb Ge Ge Co Co Co Ge Ge Co Ge Ge Co Co Co Ge Ge Co Ge Ge Co Co Co Ge Ge Co Ge Ge Co Co Co Ge Ge Co Ge Ge Co Co Co Ge Ge Co Ge Ge Co Co Co Ge Ge Co Ge Ge Co Co Co Ge Ge Co Ge Ge Co Co Co Ge Ge Co Ge Ge Co Co Co Ge Ge Co Ge Ge Co Co Co Ge Ge Co Ge Ge Co Co Co Ge Ge Co Ge Ge Co Co Co Ge Ge Co Ge Ge Co Co Co Ge Ge Co Ge Ge Co Co Co Ge Ge Co Ge Ge Co Co Co Ge Ge Co", "substrate_atoms": 48, "positions_from_the_learned_potential_A": [[-6.5, 10.83, 7.28], [-8.66, 8.66, 7.01], [-8.66, 8.66, 10.19], [-6.49, 10.83, 10.27], [-6.6, 10.71, 13.36], [-4.44, 12.86, 13.39], [-4.85, 12.53, 16.61], [-6.96, 10.29, 16.47], [-10.82, 10.83, 7.28], [-8.66, 12.99, 7.01], [-8.66, 12.99, 10.19], [-10.82, 10.83, 10.27], [-6.51, 15.11, 13.4], [-8.68, 12.97, 13.4], [-8.82, 13.38, 16.58], [-10.76, 10.86, 16.66], [-2.17, 6.5, 7.28], [-4.33, 4.34, 7.01], [-4.33, 4.33, 10.19], [-2.17, 6.5, 10.27], [-2.06, 6.55, 13.33], [-4.25, 4.39, 13.19], [-4.01, 4.42, 16.18], [-2.03, 6.77, 16.42], [-6.5, 6.5, 7.28], [-4.33, 8.66, 7.01], [-4.33, 8.66, 10.19], [-6.49, 6.5, 10.27], [-2.22, 10.76, 13.34], [-4.38, 8.6, 13.29], [-4.43, 8.51, 16.37], [-2.19, 10.6, 16.47], [2.16, 2.17, 7.28], [-0.0, 0.01, 7.01], [-0.0, 0.01, 10.19], [2.16, 2.17, 10.27], [2.22, 2.23, 13.22], [-12.88, 13.03, 13.32], [-12.57, 13.36, 16.53], [2.24, 2.81, 16.09], [-2.17, 2.17, 7.28], [-0.0, 4.34, 7.01], [-0.0, 4.33, 10.19], [-2.17, 2.17, 10.27], [-2.07, 2.19, 13.28], [0.04, 4.39, 13.37], [-0.23, 4.46, 17.05], [2.19, 6.38, 16.35], [-10.57, 14.86, 31.39], [0.08, 0.72, 30.73], [-10.83, 12.57, 30.62], [-8.81, 15.74, 30.12], [-10.99, 14.65, 29.05], [2.39, 4.03, 29.03], [-11.45, 12.25, 28.4], [-9.17, 15.56, 27.65], [-11.25, 14.51, 26.72], [3.41, 4.54, 26.27], [-11.75, 12.1, 26.06], [-9.57, 15.35, 25.24], [1.24, 1.3, 24.43], [1.67, 3.66, 24.22], [-7.88, 16.2, 23.73], [-9.96, 15.17, 22.9], [0.94, 1.07, 22.05], [2.66, 4.13, 21.51], [-8.17, 15.94, 21.35], [-10.4, 14.87, 20.58], [0.44, 0.77, 19.72], [-10.27, 12.78, 19.27], [-8.72, 15.79, 19.05], [-10.71, 14.78, 18.26], [0.68, 5.34, 31.39], [-1.65, 4.18, 30.73], [0.42, 3.05, 30.62], [-1.89, 1.89, 30.12], [0.26, 5.13, 29.05], [0.66, 7.5, 29.03], [-0.2, 2.73, 28.4], [2.08, 6.04, 27.65], [-0.0, 4.99, 26.72], [-2.65, 3.68, 26.27], [-0.5, 2.58, 26.06], [1.68, 5.83, 25.24], [-0.49, 4.77, 24.43], [-0.06, 7.12, 24.22], [-0.96, 2.35, 23.73], [1.26, 5.64, 22.82], [-0.75, 4.61, 22.04], [0.91, 7.61, 21.43], [-1.22, 2.17, 21.41], [0.98, 5.42, 20.33], [-1.34, 4.32, 19.81], [0.83, 3.19, 19.57], [-1.6, 2.12, 19.08], [2.48, 4.37, 18.13], [-1.05, 8.8, 31.39], [-3.38, 7.64, 30.73], [-1.31, 6.51, 30.62], [-3.62, 5.35, 30.12], [-1.47, 8.6, 29.05], [-5.4, 6.63, 29.03], [-1.93, 6.19, 28.4], [-3.98, 5.17, 27.65], [-1.73, 8.45, 26.72], [-4.38, 7.14, 26.27], [-2.23, 6.04, 26.06], [-4.38, 4.97, 25.24], [-2.22, 8.23, 24.43], [-6.12, 6.26, 24.22], [-2.69, 5.81, 23.73], [-4.76, 4.77, 22.86], [-2.52, 8.1, 22.08], [-5.09, 6.79, 21.47], [-2.99, 5.65, 21.34], [-0.92, 8.9, 20.49], [-3.18, 7.83, 19.87], [-1.02, 6.68, 19.5], [-3.54, 5.34, 19.01], [-1.45, 8.64, 18.15], [-7.11, 7.94, 31.39], [-5.11, 11.1, 30.73], [-3.04, 9.97, 30.62], [-5.35, 8.82, 30.12], [-7.53, 7.73, 29.05], [-7.13, 10.09, 29.03], [-3.66, 9.66, 28.4], [-5.71, 8.64, 27.65], [-3.47, 11.92, 26.72], [-6.11, 10.6, 26.27], [-3.96, 9.5, 26.06], [-6.11, 8.43, 25.24], [-3.95, 11.69, 24.43], [-7.85, 9.72, 24.22], [-4.42, 9.28, 23.73], [-6.48, 8.21, 22.88], [-4.21, 11.57, 22.03], [-6.89, 10.25, 21.58], [-4.75, 9.25, 21.44], [-6.8, 8.11, 20.51], [-4.62, 11.41, 19.74], [-2.57, 10.29, 19.41], [-5.13, 9.17, 19.15], [-6.95, 8.18, 18.11], [-8.84, 11.4, 31.39], [-6.84, 14.56, 30.73], [-9.1, 9.11, 30.62], [-7.08, 12.28, 30.12], [-9.26, 11.19, 29.05], [-8.86, 13.55, 29.03], [-5.39, 13.12, 28.4], [-7.44, 12.1, 27.65], [-9.52, 11.05, 26.72], [-7.84, 14.06, 26.27], [-5.69, 12.96, 26.06], [-7.84, 11.89, 25.24], [-10.01, 10.82, 24.43], [-9.58, 13.18, 24.22], [-6.15, 12.74, 23.73], [-8.25, 11.68, 22.87], [-10.31, 10.66, 21.95], [-8.65, 13.63, 21.57], [-6.47, 12.65, 21.36], [-8.62, 11.52, 20.46], [-6.42, 14.78, 19.49], [-8.56, 9.35, 19.51], [-6.81, 12.25, 19.06], [-8.7, 11.19, 18.07]], "relaxed_positions_A": [[-6.5, 10.83, 7.28], [-8.66, 8.66, 7.01], [-8.66, 8.66, 10.19], [-6.49, 10.83, 10.27], [-6.59, 10.71, 13.32], [-4.43, 12.86, 13.37], [-4.83, 12.55, 16.56], [-6.93, 10.28, 16.4], [-10.82, 10.83, 7.28], [-8.66, 12.99, 7.01], [-8.66, 12.99, 10.19], [-10.82, 10.83, 10.27], [-6.5, 15.13, 13.35], [-8.66, 12.97, 13.43], [-8.78, 13.45, 16.61], [-10.69, 10.88, 16.6], [-2.17, 6.5, 7.28], [-4.33, 4.34, 7.01], [-4.33, 4.33, 10.19], [-2.17, 6.5, 10.27], [-2.08, 6.54, 13.29], [-4.25, 4.38, 13.2], [-3.96, 4.43, 16.16], [-1.96, 6.76, 16.35], [-6.5, 6.5, 7.28], [-4.33, 8.66, 7.01], [-4.33, 8.66, 10.19], [-6.49, 6.5, 10.27], [-2.2, 10.78, 13.32], [-4.37, 8.62, 13.32], [-4.32, 8.54, 16.45], [-2.1, 10.63, 16.43], [2.16, 2.17, 7.28], [-0.0, 0.01, 7.01], [-0.0, 0.01, 10.19], [2.16, 2.17, 10.27], [2.22, 2.22, 13.19], [-12.87, 13.04, 13.3], [-12.56, 13.36, 16.55], [2.24, 2.82, 16.03], [-2.17, 2.17, 7.28], [-0.0, 4.34, 7.01], [-0.0, 4.33, 10.19], [-2.17, 2.17, 10.27], [-2.09, 2.17, 13.25], [0.02, 4.37, 13.33], [-0.21, 4.45, 17.01], [2.23, 6.39, 16.28], [-10.62, 14.85, 31.35], [0.03, 0.7, 30.7], [-10.88, 12.56, 30.58], [-8.87, 15.72, 30.08], [-11.04, 14.64, 29.02], [2.34, 4.02, 29.0], [-11.5, 12.24, 28.36], [-9.22, 15.54, 27.61], [-11.31, 14.5, 26.68], [3.36, 4.53, 26.24], [-11.8, 12.08, 26.02], [-9.63, 15.34, 25.21], [1.19, 1.29, 24.39], [1.62, 3.65, 24.18], [-7.93, 16.18, 23.69], [-10.0, 15.14, 22.86], [0.92, 1.06, 22.01], [2.62, 4.12, 21.49], [-8.2, 15.96, 21.32], [-10.42, 14.87, 20.54], [0.45, 0.82, 19.67], [-10.27, 12.79, 19.2], [-8.75, 15.84, 19.05], [-10.66, 14.79, 18.19], [0.63, 5.33, 31.35], [-1.7, 4.16, 30.7], [0.37, 3.04, 30.58], [-1.94, 1.88, 30.08], [0.21, 5.12, 29.02], [0.61, 7.48, 29.0], [-0.25, 2.72, 28.36], [2.03, 6.02, 27.61], [-0.06, 4.98, 26.68], [-2.7, 3.66, 26.24], [-0.55, 2.56, 26.02], [1.62, 5.82, 25.21], [-0.54, 4.75, 24.39], [-0.11, 7.11, 24.18], [-1.01, 2.34, 23.69], [1.21, 5.65, 22.79], [-0.79, 4.61, 22.0], [0.89, 7.61, 21.38], [-1.26, 2.16, 21.38], [0.96, 5.43, 20.29], [-1.34, 4.31, 19.76], [0.85, 3.22, 19.5], [-1.59, 2.11, 19.03], [2.45, 4.4, 18.01], [-1.1, 8.79, 31.35], [-3.43, 7.63, 30.7], [-1.36, 6.5, 30.58], [-3.67, 5.34, 30.08], [-1.52, 8.58, 29.02], [-5.45, 6.62, 29.0], [-1.98, 6.18, 28.36], [-4.03, 5.16, 27.61], [-1.79, 8.44, 26.68], [-4.43, 7.12, 26.24], [-2.28, 6.02, 26.02], [-4.43, 4.95, 25.21], [-2.27, 8.21, 24.39], [-6.17, 6.24, 24.18], [-2.74, 5.8, 23.69], [-4.8, 4.77, 22.82], [-2.55, 8.11, 22.04], [-5.11, 6.79, 21.43], [-3.0, 5.66, 21.29], [-0.93, 8.91, 20.45], [-3.18, 7.84, 19.82], [-1.04, 6.68, 19.47], [-3.55, 5.37, 18.97], [-1.44, 8.64, 18.07], [-7.16, 7.92, 31.35], [-5.16, 11.09, 30.7], [-3.09, 9.96, 30.58], [-5.4, 8.8, 30.08], [-7.58, 7.72, 29.02], [-7.18, 10.08, 29.0], [-3.71, 9.64, 28.36], [-5.76, 8.62, 27.61], [-3.52, 11.9, 26.68], [-6.16, 10.58, 26.24], [-4.01, 9.49, 26.02], [-6.16, 8.41, 25.21], [-4.0, 11.67, 24.39], [-7.9, 9.71, 24.18], [-4.47, 9.26, 23.69], [-6.52, 8.19, 22.84], [-4.26, 11.58, 21.98], [-6.93, 10.24, 21.54], [-4.78, 9.24, 21.41], [-6.84, 8.1, 20.47], [-4.63, 11.41, 19.66], [-2.6, 10.28, 19.33], [-5.16, 9.14, 19.14], [-6.96, 8.19, 18.02], [-8.89, 11.38, 31.35], [-6.89, 14.55, 30.7], [-9.15, 9.09, 30.58], [-7.14, 12.26, 30.08], [-9.31, 11.18, 29.02], [-8.91, 13.54, 29.0], [-5.44, 13.1, 28.36], [-7.49, 12.08, 27.61], [-9.57, 11.04, 26.68], [-7.9, 14.05, 26.24], [-5.74, 12.95, 26.02], [-7.9, 11.88, 25.21], [-10.06, 10.81, 24.39], [-9.63, 13.17, 24.18], [-6.2, 12.72, 23.69], [-8.3, 11.68, 22.83], [-10.35, 10.65, 21.91], [-8.67, 13.63, 21.51], [-6.5, 12.64, 21.32], [-8.64, 11.5, 20.41], [-6.4, 14.78, 19.37], [-8.56, 9.35, 19.41], [-6.8, 12.28, 19.04], [-8.63, 11.25, 17.99]], "largest_force_eV_per_A": 0.028}, "notes_on_the_results": {"warnings": ["ErSb has few states at its Fermi level, which its faces, strain or doping can therefore move, and it's calculated without spin–orbit coupling.", "The joined cell has rearranged, moving an atom of Co in CoGe by 2.1 Å, and another search could end elsewhere.", "Alone, the slab of CoGe has rearranged, moving an atom of Co by 2.8 Å. Its bare levels are that slab's, and the work is measured against it."]}, "run_times": ["structure search with the learned potential PET-MAD and D3 (168 atoms): 357 s on 16 vCPUs (AMD EPYC).", "r²SCAN+rVV10 relaxation of a slab in our DFT code, 7 runs (48 to 168 atoms): 69 to 2,765 s each on 16 vCPUs (Intel Xeon).", "r²SCAN+rVV10 single point of a slab in our DFT code, 3 runs (168 atoms): 273 to 506 s each on 60 vCPUs (AMD EPYC, Intel Xeon).", "r²SCAN+rVV10 single point of a slab in our DFT code, 4 runs (48 to 120 atoms): 57 to 459 s each on 16 vCPUs (Intel Xeon)."]}